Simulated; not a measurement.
{"formula": "CdBe2Se3", "space_group": "Fdd2", "property": "effective masses", "method": {"name": "r²SCAN without spin–orbit coupling or phonons, as the bare bands' conductivity masses, averaged over each edge's carriers at 300 K", "program": "The DFT code and BoltzTraP2 26.3.1", "known_error": "In our tests against HSE06 with spin–orbit coupling, r²SCAN's mean masses were 8% off for the electrons of 12 semiconductors and 13% off for the holes of nine, which were mostly too light."}, "notes": ["A carrier's mass is the harmonic mean over directions.", "The distance to the next band is the least at one k-point, among the states within 0.1 eV of the edge.", "The remaining notes are on the crystal's structure and ground state.", "The gap in r²SCAN is typically 20 to 30% too narrow, by our tests."], "structure": {"cell": {"a": 7.817, "b": 23.376, "c": 10.769}, "sites": [["Cd", "16b", 0.0056, 0.172, 0], ["Be", "8a", 0, 0, 0.0007], ["Be", "8a", 0, 0, 0.4989], ["Be", "16b", 0.0016, 0.1649, 0.4972], ["Se", "16b", 0.0033, 0.2635, 0.1389], ["Se", "16b", 0.0268, 0.4243, 0.6218], ["Se", "16b", 0.0283, 0.082, 0.6102]], "relaxed_in": "r²SCAN", "starting_structure": "a calculated one from the Alexandria database"}, "values": {"electron_mass_mₑ": 0.24, "electron_masses_by_direction_mₑ": {"along a": 0.21, "along b": 0.25, "along c": 0.27}, "electron_density_of_states_mass_mₑ": 0.23, "effective_density_of_conduction_states_at_300_K_per_cm3": 2.8e+18, "conduction_bottom_at": "Γ", "distance_to_the_next_conduction_band_eV": 0.07, "hole_mass_mₑ": 0.73, "hole_masses_by_direction_mₑ": {"along a": 0.39, "along c": 0.82, "along b": 3.1}, "hole_density_of_states_mass_mₑ": 1.1, "effective_density_of_valence_states_at_300_K_per_cm3": 2.9e+19, "valence_top_at": "Γ", "distance_to_the_next_valence_band_eV": 0.0}, "ground_state": {"method": "r²SCAN", "program": "dft", "energy_above_hull_meV_per_atom": 52, "magnetic_order": "none"}, "run_times": {"this_property": ["r²SCAN single point with band energies, 6 runs (24 atoms, 25 k-points): from 23 s (bands at 30 k-points) to 87 s (bands at 255 k-points) on 16 vCPUs (AMD EPYC), summing to 6.8 min.", "BoltzTraP2, band interpolation and Boltzmann transport (24 atoms, 6 bands, 632 irreducible k-points): 11 s on 4 vCPUs (AMD EPYC).", "Together these used 1.8 vCPU-hours."]}}